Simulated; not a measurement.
{"formula": "C10H8N4O2", "space_group": "P-1", "property": "band gap under pressure", "method": {"name": "r²SCAN+rVV10, from cells of slightly less and more volume with the shape and atoms relaxed, at 0 K", "program": "dft", "known_error": "In our tests of r²SCAN on nine mostly stiff crystals without moments, the gap's dE/d ln V was on average 1.0 eV from the measured one and its dE/dP 7 meV per GPa, though a soft crystal's error per GPa can be many times that."}, "notes": ["Its molecules, chains or layers are only weakly bound to one another, so the modulus, and any slope per GPa, is rough.", "The remaining notes are on the crystal's structure and ground state.", "In a crystal of molecules, the gap in r²SCAN+rVV10 was typically 35 to 45% narrower than by G₀W₀ in our tests."], "values": {"gap_slope_with_pressure_meV_per_GPa": -114, "gap_slope_with_log_volume_eV": 1.28, "least_direct_gap_slope_with_log_volume_eV": 1.39, "hydrostatic_bulk_modulus_GPa": 11.2}, "structure": {"cell": {"a": 6.106, "b": 8.175, "c": 10.03, "alpha": 99.16, "beta": 93.88, "gamma": 106.85}, "sites": [["C", "2i", -0.0121, 0.2817, 0.4668], ["C", "2i", 0.0135, 0.148, 0.6605], ["C", "2i", 0.1203, 0.8131, 0.4397], ["C", "2i", 0.1208, 0.2448, 0.1102], ["C", "2i", 0.1527, 0.4228, 0.1304], ["C", "2i", 0.2269, 0.3316, 0.4753], ["C", "2i", 0.25, 0.2099, 0.6605], ["C", "2i", 0.3116, 0.1857, 0.1209], ["C", "2i", 0.3788, 0.5305, 0.1587], ["C", "2i", 0.4708, 0.692, 0.85], ["H", "2i", 0.0518, 0.8462, 0.9124], ["H", "2i", 0.0115, 0.4773, 0.1233], ["H", "2i", 0.0601, 0.9238, 0.2633], ["H", "2i", 0.1118, 0.6859, 0.6126], ["H", "2i", 0.3066, 0.8545, 0.4451], ["H", "2i", 0.2984, 0.0489, 0.1074], ["H", "2i", 0.3178, 0.4043, 0.4037], ["H", "2i", 0.3193, 0.7347, 0.8424], ["O", "2i", 0.2712, 0.7672, 0.1082], ["O", "2i", 0.353, 0.012, 0.7756], ["N", "2i", 0.3589, 0.2952, 0.5712], ["N", "2i", 0.3937, 0.1678, 0.7623], ["N", "2i", 0.4142, 0.7153, 0.1717], ["N", "2i", 0.4353, 0.521, 0.8334]], "relaxed_in": "r²SCAN+rVV10", "starting_structure": "a measured one from the Crystallography Open Database"}, "ground_state": {"method": "r²SCAN+rVV10", "program": "dft", "energy_above_hull_meV_per_atom": 439, "band_gap_eV": 2.15, "magnetic_order": "none"}, "notes_on_the_results": {"notes": ["With 2% less and more volume (steps of 0.02 in ln V), and the shape and atoms relaxed, the pressure changes by +0.24 and −0.21 GPa, which is a bulk modulus of 11.2 GPa. Each 1% of volume changes a by 0.47%, b by 0.09% and c by 0.45%, and the angles too.", "The r²SCAN+rVV10 gap changes by −28 meV when squeezed and by +23 meV when stretched, so dE/d ln V is 1.28 eV and dE/dP is −114.2 meV per GPa.", "The least direct gap changes by −29 meV when squeezed and by +27 meV when stretched, so its dE/d ln V is 1.39 eV and its dE/dP is −124.1 meV per GPa."]}, "run_times": {"this_property": ["r²SCAN+rVV10 relaxation in a fixed cell, 11 runs (48 atoms, 96 k-points): from 41 s (1 step) to 2.4 min (9 steps) on 16 vCPUs (Intel Xeon), summing to 17 min.", "r²SCAN+rVV10 single point with band energies, 3 runs (48 atoms, 24 k-points): from 16 s to 22 s (both of those: bands at 47 k-points) on 16 vCPUs (Intel Xeon), summing to 60 s.", "Together these used 4.9 vCPU-hours."]}}